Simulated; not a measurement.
{"formula": "Ag2ZnF6", "space_group": "P2_1/c", "property": "band gap and magnetic moments under pressure", "method": {"name": "r²SCAN, from cells of slightly less and more volume with the shape and atoms relaxed, at 0 K", "program": "dft", "known_error": "In our tests of r²SCAN on nine mostly stiff crystals without moments, the gap's dE/d ln V was on average 1.0 eV from the measured one and its dE/dP 7 meV per GPa, though a soft crystal's error per GPa can be many times that, and those tests say nothing of a magnet's slopes."}, "notes": ["The remaining notes are on the crystal's structure and ground state.", "r²SCAN can choose the wrong magnetic order, or give one to a crystal that really has none."], "caution": "Some of these results are doubtful; see the notes after them.", "values": {"gap_slope_with_pressure_meV_per_GPa": -15.0, "gap_slope_with_log_volume_eV": 0.62, "least_direct_gap_slope_with_log_volume_eV": 0.86, "log_moment_slope_with_log_volume": 0.31, "hydrostatic_bulk_modulus_GPa": 41.5}, "structure": {"cell": {"a": 5.507, "b": 5.167, "c": 10.424, "beta": 118.04}, "sites": [["Ag", "4e", 0.3049, 0.0658, 0.8128], ["Zn", "2a", 0, 0, 0], ["F", "4e", 0.0221, 0.2398, 0.363], ["F", "4e", 0.262, 0.695, 0.4555], ["F", "4e", 0.3526, 0.1478, 0.1827]], "relaxed_in": "r²SCAN", "starting_structure": "a calculated one from the Alexandria database"}, "ground_state": {"method": "r²SCAN", "program": "dft", "energy_above_hull_meV_per_atom": 70, "band_gap_eV": 1.03, "magnetic_order": "antiferromagnetic"}, "notes_on_the_results": {"notes": ["With 2% less and more volume (steps of 0.02 in ln V), and the shape and atoms relaxed, in the same magnetic order, the pressure changes by +0.86 and −0.80 GPa, which is a bulk modulus of 41.5 GPa. Each 1% of volume changes a by 0.09%, b by 0.54% and c by 0.13%, and the angles too.", "The r²SCAN gap changes by −13 meV when squeezed and by +12 meV when stretched, so dE/d ln V is 0.62 eV and dE/dP is −15.0 meV per GPa.", "The least direct gap changes by −17 meV when squeezed and by +17 meV when stretched, so its dE/d ln V is 0.86 eV and its dE/dP is −20.7 meV per GPa.", "The integral of the spin density's size, which is 0.20 μB per atom, changes by −0.66% when squeezed and by +0.58% when stretched, so d ln m/d ln V is 0.31.", "A slope of under 1 eV in the volume is within the method's error, so even its sign is unsure.", "The remaining notes are on the crystal's structure and ground state.", "Without a U, the gap in r²SCAN of a compound with moments on an open d shell can be several times too narrow."]}, "run_times": {"this_property": ["r²SCAN relaxation in a fixed cell, 9 runs (36 atoms, 80 k-points, spin-polarised): from 32 s (2 steps) to 84 s (6 steps) on 16 vCPUs (AMD EPYC), summing to 8.8 min.", "r²SCAN single point with band energies, 3 runs (36 atoms, 80 k-points, spin-polarised): from 36 s (bands at 38 k-points) to 47 s (bands at 36 k-points) on 16 vCPUs (AMD EPYC), summing to 2.1 min.", "Together these used 2.9 vCPU-hours."]}}